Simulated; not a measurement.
{"title": "Next cycle's ligand exchange, on α-cristobalite SiO₂(101) with 4.9 single silanols per nm²: first ZnMe₂ binds at O–H and loses Me as CH₄; then H₂O replaces the grafted group's Me with OH, releasing CH₄; and in this step LaCp₃ binds at the grafted group's O–H and loses Cp as CpH", "sort": "next cycle's ligand exchange", "process": "Steps of this sort occur in a precursor's half-cycle of atomic layer deposition. These molecules and this surface are one of many combinations that were calculated for comparison, and need not be a working process.", "equation": "Zn–O–H* + LaCp₃ → Zn–O–La(C₅H₅)₂* + CpH", "notation": "A star marks what is bound to the surface. The atoms before a grafted atom count the surface's hydrogens that its ligands have taken, and it may be bonded to more. Me is methyl and Cp is cyclopentadienyl.", "surface": "α-cristobalite SiO₂(101) with 4.9 single silanols per nm², carrying the product of O–H* + ZnMe₂ → O–ZnMe* + CH₄, and then of O–ZnMe* + H₂O → O–Zn(OH)* + CH₄. As first prepared, its Zn atom was bonded to one O and one OH of the face's own", "molecules": ["ZnMe₂, dimethylzinc", "H₂O, water", "LaCp₃, tris(cyclopentadienyl)lanthanum", "CpH, cyclopentadiene"], "series": [{"series": "on α-cristobalite SiO₂(101) with 4.9 single silanols per nm², at a grafted M–OH: LaCp₃ binds at O–H and loses Cp as CpH", "what_changes": "the hydroxide or amide that is grafted beneath", "here": "Zn(OH)"}], "method": {"slab": "The slab was cut from the bulk crystal, with two sheets of tetrahedra. Its lowest layers are held at the bulk's places, and their cut bonds are capped with H. Its top was annealed with the learned potential PET-MAD-S 1.6, and r²SCAN+rVV10 then chose among several forms. The cell has r²SCAN+rVV10's own lattice constants. For this record DFT relaxed all but the 40 held atoms of the slab's 114 (ZnSi₃₂H₁₆O₆₅), in a periodic cell of 12.86 by 12.86 Å at 99° (1.63 nm²) that is 27.5 Å high. Any DFT that went into making the slab beforehand, as for its lattice constants, was done in our DFT code, another plane-wave PAW code.", "dft": "Plane-wave PAW DFT in VASP 6.6.1, with a cutoff of 500 eV, the Γ point alone, Gaussian smearing of 0.01 eV and a dipole correction. Each gas is one molecule in a box, at the same cutoff. The PAW datasets are VASP's C_GW_new, H_GW, La_GW, O_GW_new, Si and Zn_GW, whose projectors are applied in real space on slabs. Structures were converged on r²SCAN+rVV10's own forces, to 0.03 eV/Å unless a doubt says otherwise, by our optimiser, in which a learned potential only chooses the next point. Each energy is then a single point from a fresh start, with its total moment held at a whole number. Where a closed shell on a slab had orbitals that polarise easily, or a narrow gap, a start with opposed moments was tried too, and a triplet if that won, if the gap was narrow or, in r²SCAN+rVV10, if one atom had filled and empty levels close together. A molecule with a small gap was tried at other total moments. Other methods began from r²SCAN+rVV10's moments, and on a slab kept an open shell's total. The lowest state is given, and that search can miss a lower one. The values in HSE06-D3(BJ), rev-vdW-DF2 and RPBE are such single points on r²SCAN+rVV10's structures, and not those methods' own minima or saddles. RPBE has no dispersion term, so can put a state that dispersion binds, as it does a large adsorbed molecule, far too high. Short launches in RPBE start each run, seed its spins, and print the charges of r²SCAN+rVV10's orbitals, which they then hold still. Their energies and forces, of which VASP can warn, aren't used.", "search": "Paths were searched with the potential PET-MAD (PET-MAD-S 1.6, learned from r²SCAN without spin), with D3(BJ) added. From 2 choices of reacting atoms it relaxed 224 poses with the bonds half made, tried to climb from 32 of them to saddles, and drove the bonds from 20 other starts, and found 50 paths, repeats included. A second learned potential made 160 further searches for saddles and relaxed 200 poses of the adsorbed gas. The path that is given began as the second potential's proposal. 7 of the lowest paths were then tried in DFT. The record gives one that runs downhill from the gas if there is one, and otherwise the lowest, preferring those without side reactions. Each saddle has a negative curvature in DFT, and was followed down on both sides. A lower path, or another reaction altogether, may exist. Any barrier between the gas and the path's start wasn't searched for in DFT.", "zero_point_terms": "They are harmonic, from the vibrations of 14 atoms at and around the reacting bonds, with all the others held. Each is for r²SCAN+rVV10's own states, and needn't suit a method whose value is between others. None is given for a value whose free molecule isn't wholly among those atoms. DFT's are from central differences of 0.03 Å, which soften the turning of an X–H, so that a free H₂'s or HF's reads up to about 200i cm⁻¹. "}, "known_errors": ["This sort of step missed our check against measurements. Against 4 measured apparent activation energies, of silanes with silica's OH and of water with Al–CH₃, with zero-point terms added, r²SCAN+rVV10 was off by 0.27 eV on average (31% of their mean size), and too low in 2. On the same structures the error was 0.26 eV (30%) in HSE06-D3(BJ), 0.28 eV (33%) in rev-vdW-DF2, 0.48 eV (56%) in RPBE. Of 5 differences over 0.3 eV between those cases, r²SCAN+rVV10 had the right sign in 3, and was off by 0.45 eV (55%) on average. One reference was measured in supercritical CO₂, and one is our slope through two measured rates. No barrier of a metal precursor, or on a nitride, was checked. As a rough test of energies, one molecule's ligand exchanges in r²SCAN+rVV10 released this share of a whole cycle's measured heat, which includes the film's condensation: 72% for Al₂O₃. These checks, and any counts of repeated searches, are from calculations in our DFT code, another code. On our DFT code's structures for 81 cases, VASP's barriers and energies differed from that code's by a mean 0.016 eV in r²SCAN+rVV10 (1.4% of their mean size), by 0.009 eV or less in HSE06-D3(BJ) and RPBE (under 1%), and by 0.031 eV in rev-vdW-DF2 (3%). In the 38 quickest of 64 cases that were repeated whole, r²SCAN+rVV10's values differed by a median 0.013 eV (1%). But three of those searches ended with another path or site, and had values up to fourfold, or 1.5 eV, apart.", "In 97 random steps of this kind, searched with one potential, a second search with twice the tries found a path more than 0.1 eV lower, or one with no barrier, in 16, where barriers averaged 0.9 eV. Three slower ones hadn't ended, and neither search can find a mechanism that wasn't among its routes.", "In our DFT code, a finer k-mesh moved barriers and reaction energies by under 0.01 eV on average (under 1%), and by 0.17 eV at most.", "Energies are electronic ones, extrapolated to no smearing, with no zero-point, thermal or entropy terms and no spin–orbit coupling. They hold for this slab and coverage, and the slab's size wasn't varied for this case."], "doubts": ["Some of these results are doubtful; see the notes after them."], "reacting_bonds": {"site_and_mechanism": "at an OH bonded to one Zn, with that group's own hydrogen", "bonds_to_form": ["H114–C116", "La115–O113"], "bonds_to_break": ["O113–H114"], "bonds_free_to_break_or_stay": ["La115–C116", "La115–C117", "La115–C118", "La115–C119", "La115–C120"]}, "outcome": "One saddle was found on the path. The path's largest rise is from the path's end to the products apart.", "values": [{"quantity": "barrier", "definition": "The energy of the saddle less that of the path's start.", "eV": {"r²SCAN+rVV10": 0.39, "HSE06-D3(BJ)": 0.49, "rev-vdW-DF2": 0.35, "RPBE": 0.29}, "agreement": "The slab's 3 methods with dispersion span 0.14 eV, or 36% of r²SCAN+rVV10's value.", "zero_point_term_to_add_eV": {"r²SCAN+rVV10": -0.15}}, {"quantity": "saddle's energy from the gas"}, {"quantity": "reverse barrier", "definition": "The energy of the saddle less that of the path's end.", "eV": {"r²SCAN+rVV10": 0.54, "HSE06-D3(BJ)": 0.64, "rev-vdW-DF2": 0.53, "RPBE": 0.68}, "agreement": "The slab's 3 methods with dispersion span 0.11 eV, or 20% of r²SCAN+rVV10's value.", "zero_point_term_to_add_eV": {"r²SCAN+rVV10": -0.11}}, {"quantity": "largest rise", "definition": "Each method's own largest rise from one state to a later one, between the reactants and the products, among the states that it calculated. In r²SCAN+rVV10 it's from the path's end to the products apart.", "eV": {"r²SCAN+rVV10": 0.79, "HSE06-D3(BJ)": 0.71, "rev-vdW-DF2": 0.7, "RPBE": 0.75}, "agreement": "The slab's 3 methods with dispersion span 0.09 eV, or 11% of r²SCAN+rVV10's value.", "zero_point_term_to_add_eV": {"r²SCAN+rVV10": -0.03}}, {"quantity": "adsorption energy"}, {"quantity": "reaction energy"}, {"quantity": "reaction energy to the lowest product found"}, {"quantity": "reaction energy before anything leaves"}, {"quantity": "desorption energy of what leaves", "definition": "The energy of the products apart less that of the path's end. It includes the surface's relaxation afterwards, and no barrier to it was searched for.", "eV": {"r²SCAN+rVV10": 0.79, "HSE06-D3(BJ)": 0.71, "rev-vdW-DF2": 0.7, "RPBE": -0.18}, "agreement": "The slab's 3 methods with dispersion agree on the sign, and span 0.09 eV, or 11% of r²SCAN+rVV10's value. RPBE, without dispersion, has the opposite sign to r²SCAN+rVV10.", "zero_point_term_to_add_eV": {"r²SCAN+rVV10": -0.03}}], "rate_constants": {"about": "log₁₀ of rates in s⁻¹ over one saddle at one site, by harmonic transition-state theory. Each takes its method's energies, and r²SCAN+rVV10's quantum vibrations of the atoms that the zero-point terms cover, with those under 50 cm⁻¹ raised to that. The spread is that of the methods with dispersion. It isn't the whole error, since tunnelling, other paths, anharmonic motion and the other atoms' entropy are left out. None is given where a barrier is too low for the theory, or from a molecule that the method binds by under 3kT. They haven't been checked against measurements, and aren't rates of growth or etching.", "tables": [{"of": "From the path's start over the saddle. The molecule can desorb instead, so this doesn't rank gases by how readily they react. The products lie above this saddle, so the whole step can be far slower.", "rates": [{"celsius": 100, "log10_per_second": {"r²SCAN+rVV10": 9.5, "HSE06-D3(BJ)": 8.2, "rev-vdW-DF2": 10.1, "RPBE": null}, "spread_in_decades": 1.9}, {"celsius": 200, "log10_per_second": {"r²SCAN+rVV10": 10.3, "HSE06-D3(BJ)": 9.3, "rev-vdW-DF2": 10.7, "RPBE": null}, "spread_in_decades": 1.4}, {"celsius": 300, "log10_per_second": {"r²SCAN+rVV10": 10.8, "HSE06-D3(BJ)": 9.9, "rev-vdW-DF2": 11.2, "RPBE": null}, "spread_in_decades": 1.3}, {"celsius": 400, "log10_per_second": {"r²SCAN+rVV10": 11.1, "HSE06-D3(BJ)": 10.4, "rev-vdW-DF2": 11.5, "RPBE": null}, "spread_in_decades": 1.1}]}, {"of": "Backwards from the path's end over the saddle. The molecule can desorb instead, so this doesn't rank gases by how readily they react.", "rates": [{"celsius": 100, "log10_per_second": {"r²SCAN+rVV10": 6.2, "HSE06-D3(BJ)": 4.9, "rev-vdW-DF2": 6.3, "RPBE": null}, "spread_in_decades": 1.4}, {"celsius": 200, "log10_per_second": {"r²SCAN+rVV10": 7.4, "HSE06-D3(BJ)": 6.4, "rev-vdW-DF2": 7.5, "RPBE": null}, "spread_in_decades": 1.1}, {"celsius": 300, "log10_per_second": {"r²SCAN+rVV10": 8.2, "HSE06-D3(BJ)": 7.4, "rev-vdW-DF2": 8.3, "RPBE": null}, "spread_in_decades": 0.9}, {"celsius": 400, "log10_per_second": {"r²SCAN+rVV10": 8.8, "HSE06-D3(BJ)": 8.1, "rev-vdW-DF2": 8.9, "RPBE": null}, "spread_in_decades": 0.8}]}]}, "notes": ["In the search for the lowest product the protons around the graft could move. So its bridging O usually keeps an H, with a neighbouring group having lost one instead, and the graft can gain a further bond to the surface. The equation shows neither.", "HSE06-D3(BJ)'s exact exchange is on VASP's coarser grid (PRECFOCK = Fast). "], "states": {"about": "All of these are r²SCAN+rVV10's, unless a key names another method. An atom's number is its place in the cell, and a bonded neighbour is any atom within about 1.3 times the sum of the covalent radii, which at a saddle can be a mere contact. Energies count from the surface before the step, with any arriving gas far away. An imaginary wavenumber is from DFT's curvature along a direction that the optimiser's model gave, so its size is roughly a lower limit. Stiff vibrations are the harmonic ones above 1300 cm⁻¹, of the atoms around the reacting bonds alone. A slab's gap and edges are those of the whole thin slab at its k-points, surface states and underside included, so they aren't the material's own. Where a molecule has no bound empty level, its LUMO is a state of its box. The dipole is the whole cell's, and is positive where its positive end is on top. Bader's charges are from VASP's smooth valence density, in basins that critic2 found, and in tests lay up to 0.23 e from those of our DFT code (about 6% of Si's, and 10% of H's). Bader's charges are left out where their basins were doubtful, and on a slab with covalent bonds between like atoms, where their signs can mislead. Hirshfeld's are on another scale, and are usually several times smaller. ", "in_order": [{"state": "the surface before the step", "is": "a minimum", "lengths_Å": {"O113–H114": 0.99}, "stiff_vibrations_per_cm": [1359, 3245], "bonded_neighbours_Å": {"O113": "H109 0.96, H114 0.99, Zn112 2.03", "H114": "O113 0.99"}, "bader_charges_e": {"O113": -1.33, "H114": 0.72}, "hirshfeld_charges_e": {"O113": -0.21, "H114": 0.13}, "gap_eV": {"r²SCAN+rVV10": 5.69, "HSE06-D3(BJ)": 6.76}, "band_edges_from_the_vacuum_eV": {"r²SCAN+rVV10": {"highest_filled": -7.33, "lowest_empty": -1.64}, "HSE06-D3(BJ)": {"highest_filled": -8.25, "lowest_empty": -1.5}}, "dipole_e_Å": 0.19}, {"state": "the arriving gas", "is": "a molecule of LaC₁₅H₁₅", "lengths_Å": {"La115–C116": 2.85, "La115–C117": 2.83, "La115–C118": 2.82, "La115–C119": 2.82, "La115–C120": 2.83}, "bonded_neighbours_Å": {"La115": "15 C at 2.81 to 2.85", "C116": "H121 1.08, C117 1.41, C120 1.41, La115 2.85", "C117": "H122 1.08, C116 1.41, C118 1.42, La115 2.83", "C118": "H123 1.08, C119 1.41, C117 1.42, La115 2.82", "C119": "H124 1.08, C118 1.41, C120 1.42, La115 2.82", "C120": "H125 1.08, C116 1.41, C119 1.42, La115 2.83"}, "homo_lumo_gap_eV": {"r²SCAN+rVV10": 3.19, "HSE06-D3(BJ)": 3.77}}, {"state": "the path's start", "is": "a minimum", "energy_eV": -1.3, "lengths_Å": {"H114–C116": 2.06, "La115–O113": 3.57, "O113–H114": 0.98, "La115–C116": 2.94, "La115–C117": 2.86, "La115–C118": 2.82, "La115–C119": 2.85, "La115–C120": 2.94}, "bonded_neighbours_Å": {"O113": "H114 0.98, H109 0.98, Zn112 2.16", "H114": "O113 0.98", "La115": "O105 2.47, 14 C at 2.76 to 3.20", "C116": "H121 1.09, C117 1.42, C120 1.42, La115 2.94", "C117": "H122 1.08, C118 1.41, C116 1.42, La115 2.86", "C118": "H123 1.08, C117 1.41, C119 1.41, La115 2.82", "C119": "H124 1.08, C120 1.41, C118 1.41, La115 2.85", "C120": "H125 1.08, C119 1.41, C116 1.42, La115 2.94"}, "gap_eV": {"r²SCAN+rVV10": 3.47, "HSE06-D3(BJ)": 4.24}, "dipole_e_Å": 0.62, "other_bonds_since_the_reactants": "O105–La115 and Zn112–C137 formed"}, {"state": "the saddle", "is": "a saddle", "energy_eV": -0.91, "lengths_Å": {"H114–C116": 1.35, "La115–O113": 2.9, "O113–H114": 1.28, "La115–C116": 3.15, "La115–C117": 3.05, "La115–C118": 2.94, "La115–C119": 3.0, "La115–C120": 3.15}, "angles_deg": {"O113–H114–C116": 171, "La115–C116–H114": 59, "H114–O113–La115": 69, "C116–La115–O113": 51, "C117–La115–O113": 73, "C118–La115–O113": 95, "C119–La115–O113": 90, "C120–La115–O113": 64}, "imaginary_wavenumber_per_cm": 922, "bonded_neighbours_Å": {"O113": "H109 0.97, Zn112 2.06, La115 2.90", "H114": "C116 1.35", "La115": "O105 2.43, O113 2.90, 15 C at 2.77 to 3.15", "C116": "H121 1.09, H114 1.35, C117 1.45, C120 1.45, La115 3.15", "C117": "H122 1.08, C118 1.38, C116 1.45, La115 3.05", "C118": "H123 1.08, C117 1.38, C119 1.44, La115 2.94", "C119": "H124 1.08, C120 1.38, C118 1.44, La115 3.00", "C120": "H125 1.08, C119 1.38, C116 1.45, La115 3.15"}, "gap_eV": {"r²SCAN+rVV10": 3.6, "HSE06-D3(BJ)": 4.5}, "dipole_e_Å": 0.68, "other_bonds_since_the_reactants": "O105–La115 and Zn112–C137 formed"}, {"state": "the path's end", "is": "a minimum", "energy_eV": -1.45, "lengths_Å": {"H114–C116": 1.1, "La115–O113": 2.53, "O113–H114": 2.44, "La115–C116": 4.06, "La115–C117": 3.51, "La115–C118": 3.04, "La115–C119": 3.29, "La115–C120": 3.86}, "bonded_neighbours_Å": {"O113": "H109 0.97, Zn112 1.97, La115 2.53", "H114": "C116 1.10", "La115": "O105 2.41, O113 2.53, 11 C at 2.80 to 3.04", "C116": "H114 1.10, H121 1.10, C117 1.49, C120 1.49", "C117": "H122 1.08, C118 1.35, C116 1.49", "C118": "H123 1.09, C117 1.35, C119 1.47, La115 3.04", "C119": "H124 1.08, C120 1.35, C118 1.47", "C120": "H125 1.08, C119 1.35, C116 1.49"}, "gap_eV": {"r²SCAN+rVV10": 3.23, "HSE06-D3(BJ)": 4.05}, "dipole_e_Å": 0.7, "other_bonds_since_the_reactants": "O105–La115 and Zn112–C137 formed"}, {"state": "the surface after the step", "is": "a minimum", "lengths_Å": {"La115–O113": 2.54}, "bonded_neighbours_Å": {"O113": "H109 0.97, Zn112 1.94, La115 2.54", "La115": "O105 2.38, O113 2.54, 10 C at 2.77 to 2.85"}, "gap_eV": {"r²SCAN+rVV10": 4.0, "HSE06-D3(BJ)": 4.74}, "band_edges_from_the_vacuum_eV": {"r²SCAN+rVV10": {"highest_filled": -5.73, "lowest_empty": -1.73}, "HSE06-D3(BJ)": {"highest_filled": -6.14, "lowest_empty": -1.39}}, "dipole_e_Å": 0.41, "other_bonds_since_the_reactants": "O105–La115 formed"}, {"state": "the leaving gas", "is": "a molecule of C₅H₆", "lengths_Å": {"H114–C116": 1.1}, "bonded_neighbours_Å": {"H114": "C116 1.10", "C116": "H121 1.10, H114 1.10, C117 1.49, C120 1.50", "C117": "H122 1.08, C118 1.35, C116 1.49", "C118": "H123 1.08, C117 1.35, C119 1.46", "C119": "H124 1.08, C120 1.35, C118 1.46", "C120": "H125 1.08, C119 1.35, C116 1.50"}, "hirshfeld_charges_e": {"H114": 0.06, "C116": -0.07, "C117": -0.05, "C118": -0.06, "C119": -0.06, "C120": -0.05}, "homo_lumo_gap_eV": {"r²SCAN+rVV10": 4.14, "HSE06-D3(BJ)": 4.99}}]}, "structures": {"about": "Positions in Å of the reacting groups and the atoms that hold them, with the vacuum along +z. The slab is periodic in its plane, so two bonded atoms may be printed a cell apart. The minima and saddles are r²SCAN+rVV10's.", "the path's start": "O105 1.25 14.79 14.33; H109 3.53 13.37 14.29; Zn112 1.21 12.90 14.83; O113 3.34 13.00 15.17; H114 3.63 13.68 15.81; La115 1.61 15.80 16.55; C116 4.40 15.09 17.11; C117 4.00 16.02 18.10; C118 3.83 17.27 17.48; C119 4.09 17.12 16.10; C120 4.47 15.78 15.87; H121 4.73 14.08 17.31; H122 3.90 15.81 19.16; H123 3.56 18.19 17.97; H124 4.06 17.90 15.35; H125 4.80 15.39 14.92; C126 -0.35 17.58 17.59; C127 0.76 18.43 17.37; C128 0.99 18.51 15.98; C129 0.03 17.71 15.33; C130 -0.80 17.13 16.33; H131 -0.78 17.34 18.55; H132 1.31 18.95 18.14; H133 1.75 19.10 15.49; H134 -0.04 17.56 14.27; H135 -1.60 16.41 16.16; C136 -0.59 13.55 17.10; C137 0.55 12.71 16.86; C138 1.52 13.01 17.87; C139 0.99 14.00 18.69; C140 -0.31 14.33 18.21; H141 -1.51 13.54 16.52; H142 0.44 11.69 16.45; H143 2.47 12.50 18.01; H144 1.48 14.43 19.56; H145 -0.98 15.06 18.65", "the saddle": "O105 1.19 14.76 14.28; H109 3.72 13.87 14.52; Zn112 1.49 12.88 14.73; O113 3.39 13.43 15.32; H114 4.02 14.03 16.25; La115 1.77 15.52 16.51; C116 4.78 14.78 17.08; C117 4.15 15.04 18.36; C118 3.82 16.38 18.43; C119 4.27 17.02 17.23; C120 4.87 16.07 16.42; H121 5.58 14.04 17.00; H122 3.97 14.29 19.13; H123 3.32 16.87 19.26; H124 4.17 18.07 16.99; H125 5.34 16.26 15.46; C126 0.10 17.51 17.62; C127 1.28 18.23 17.35; C128 1.45 18.30 15.95; C129 0.36 17.64 15.35; C130 -0.47 17.14 16.38; H131 -0.30 17.30 18.60; H132 1.94 18.66 18.09; H133 2.25 18.81 15.42; H134 0.20 17.54 14.28; H135 -1.36 16.53 16.24; C136 -0.50 13.52 16.87; C137 0.63 12.64 16.77; C138 1.47 12.90 17.89; C139 0.88 13.92 18.65; C140 -0.34 14.30 18.01; H141 -1.33 13.56 16.17; H142 0.60 11.67 16.26; H143 2.38 12.37 18.13; H144 1.26 14.33 19.58; H145 -1.04 15.04 18.37", "the path's end": "O105 1.18 14.69 14.24; H109 3.89 14.01 14.73; Zn112 1.77 12.84 14.59; O113 3.41 13.54 15.42; H114 5.48 13.28 16.69; La115 1.94 15.33 16.44; C116 5.78 14.22 17.18; C117 4.86 14.64 18.27; C118 4.46 15.91 18.04; C119 5.04 16.38 16.78; C120 5.80 15.39 16.26; H121 6.79 14.03 17.58; H122 4.61 14.03 19.13; H123 3.85 16.51 18.71; H124 4.91 17.37 16.36; H125 6.38 15.45 15.34; C126 0.76 17.60 17.68; C127 2.01 18.09 17.22; C128 1.98 18.11 15.81; C129 0.72 17.65 15.39; C130 -0.04 17.32 16.54; H131 0.47 17.48 18.71; H132 2.82 18.44 17.85; H133 2.77 18.46 15.16; H134 0.39 17.56 14.36; H135 -1.03 16.90 16.56; C136 -0.32 13.63 16.94; C137 0.72 12.67 16.79; C138 1.61 12.82 17.88; C139 1.13 13.87 18.69; C140 -0.07 14.36 18.11; H141 -1.16 13.75 16.26; H142 0.66 11.79 16.15; H143 2.50 12.23 18.06; H144 1.58 14.22 19.61; H145 -0.69 15.15 18.51"}, "notes_on_the_results": {"doubts": ["This or another case's search met a form of the surface 0.36 eV below the one that it began from, and energies count from the lower. A state that doesn't share that form may be too high by about as much.", "This path's product lies 0.5 eV above the lowest that was found in r²SCAN+rVV10, so the rise to it is this path's alone, and the step's may be far lower."]}, "run_times": ["search for the lowest product with the learned potential PET-MAD and D3(BJ), 3 runs (119 to 145 atoms): 494 to 933 s each on 16 vCPUs (AMD EPYC).", "first guesses at the step's saddles with the learned potential PET-MAD and D3(BJ), 3 runs (119 to 145 atoms): 381 to 586 s each on 16 vCPUs (AMD EPYC).", "relaxations with a learned potential, and not DFT, 4 runs (114 to 145 atoms): 49 to 73 s each on one shared H100.", "checks of the proposed structures with the learned potential PET-MAD and D3(BJ), 4 runs (119 to 145 atoms): 53 to 1,028 s each on 8 vCPUs (AMD EPYC).", "r²SCAN+rVV10 relaxation in VASP, with the learned potential PET-MAD choosing the steps, 23 runs (112 to 145 atoms): 327 to 3,422 s each on 32 vCPUs (AMD EPYC, Intel Xeon).", "r²SCAN+rVV10 single point in VASP, after a rough start in RPBE, 26 runs (112 to 145 atoms): 272 to 1,714 s each on 32 vCPUs (AMD EPYC, Intel Xeon).", "r²SCAN+rVV10 relaxation of a molecule in VASP, with the learned potential PET-MAD choosing the steps, 5 runs (3 to 31 atoms): 92 to 3,383 s each on 8 vCPUs (AMD EPYC, Intel Xeon).", "r²SCAN+rVV10 single point of a molecule in VASP, after a rough start in RPBE, 5 runs (3 to 31 atoms): 86 to 717 s each on 8 vCPUs (AMD EPYC, Intel Xeon).", "search for the step's paths with the learned potential PET-MAD and D3(BJ) (145 atoms): 5,685 s on 16 vCPUs (AMD EPYC).", "searches for saddles and their ends with a learned potential, and not DFT, 3 runs (145 atoms): 39 to 157 s each on one shared H100.", "turning groups about their bonds, with no energies: 4 s on 4 vCPUs (AMD EPYC).", "r²SCAN+rVV10 search for saddles and their ends in VASP, with the learned potential PET-MAD choosing the steps (145 atoms): 14,908 s on 32 vCPUs (AMD EPYC).", "relaxations with the learned potential PET-MAD and D3(BJ) (134 atoms): 180 s on 16 vCPUs (AMD EPYC).", "rev-vdW-DF2 single point in VASP, after a rough start in RPBE, 6 runs (114 to 145 atoms): 259 to 1,554 s each on 16 vCPUs (AMD EPYC, Intel Xeon).", "RPBE single point in VASP, after a rough start in RPBE, 6 runs (114 to 145 atoms): 309 to 1,173 s each on 16 vCPUs (AMD EPYC, Intel Xeon).", "HSE06-D3(BJ) single point in VASP, after a rough start in RPBE, 6 runs (114 to 145 atoms): 528 to 942 s each on 32 vCPUs (AMD EPYC, Intel Xeon).", "rev-vdW-DF2 single point of a molecule in VASP, after a rough start in RPBE, 2 runs (11 to 31 atoms): 194 to 1,277 s each on 8 vCPUs (AMD EPYC).", "RPBE single point of a molecule in VASP, after a rough start in RPBE, 2 runs (11 to 31 atoms): 142 to 498 s each on 8 vCPUs (AMD EPYC).", "HSE06-D3(BJ) single point of a molecule in VASP, after a rough start in RPBE, 2 runs (11 to 31 atoms): 106 to 2,410 s each on 8 vCPUs (AMD EPYC).", "r²SCAN+rVV10 force constants by finite differences in VASP, 5 runs (114 to 145 atoms): 1,785 to 15,513 s each on 32 vCPUs (AMD EPYC, Intel Xeon).", "r²SCAN+rVV10 force constants by finite differences in VASP, 2 runs (11 to 31 atoms): 1,972 to 7,023 s each on 8 vCPUs (AMD EPYC, Intel Xeon)."]}